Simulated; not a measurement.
{"formula": "BiMnSe2I", "space_group": "C2/m", "property": "dielectric response", "method": {"name": "r²SCAN+rVV10 finite displacements for the vibrations and the Born charges, by forces and Berry phases, and PBEsol+U (U = 3.9 eV on Mn) perturbation theory for the electronic permittivity, at 0 K, in its magnetic order and averaged over that order's domains", "program": "dft", "known_error": "In our tests on magnetic insulators, nearly all with a U, PBEsol's electronic permittivity on its own structures was typically 17% above the measured one (17 crystals, whose mean errors ran from 5 to 40%), and in CrN, where it stood in as it does here, both permittivities were about 35% above those of one measured film."}, "notes": ["The indices and the reflectance, at normal incidence, hold well below the gap and above the vibrations, and the polarisability is by Clausius and Mossotti's relation. A single permittivity is a mean over directions, and the single index and the reflectance follow from the mean electronic permittivity. The principal indices are listed lowest first, and the birefringence is their spread.", "Tensors have x along a and y in the plane of a and b, and a Born tensor is that of the atom at its site's listed position, with a row for each direction of the field. An element's sites are numbered in the structure's order.", "The listed frequencies are harmonic, at Γ and transverse, with each degenerate set given once. Stability away from Γ wasn't calculated.", "The values leave out spin–orbit coupling.", "The remaining notes are on the crystal's structure and ground state.", "Without spin–orbit coupling, the gap in r²SCAN+rVV10 of a compound of Pb, Bi or Po can be far wider than the real one, as it is in PbTe and Bi₂Te₃.", "With spin–orbit coupling a gap in r²SCAN+rVV10 is usually too narrow, so it needn't be nearer the real one than the gap without.", "r²SCAN+rVV10 can choose the wrong magnetic order, or give one to a crystal that really has none."], "caution": "Some of these results are doubtful; see the notes after them.", "values": {"static_permittivity": 31.3, "electronic_permittivity": 10.9, "ionic_permittivity": 20.4, "refractive_index": 3.3, "principal_refractive_indices": [3.055, 3.314, 3.514], "birefringence": 0.459, "reflectance_below_the_gap": 0.286, "electronic_polarisability_Å3_per_formula_unit": 25.1, "static_permittivity_tensor": [[27.4, 0, 6.3], [0, 44.6, 0], [6.3, 0, 21.8]], "electronic_permittivity_tensor": [[10.4, 0, 0.8], [0, 12.3, 0], [0.8, 0, 9.95]], "born_charges_e": [{"site": "Bi", "mean": 4.31, "tensor": [[3.44, 0, 0.5], [0, 5.97, 0], [0.58, 0, 3.52]]}, {"site": "Mn1", "mean": 2.92, "tensor": [[4.06, 0, -0.89], [0, 3.15, 0], [-0.49, 0, 1.55]]}, {"site": "Mn2", "mean": 3.01, "tensor": [[2.73, 0, 0.93], [0, 2.78, 0], [-0.04, 0, 3.5]]}, {"site": "Se1", "mean": -2.6, "tensor": [[-2.1, 0, -0.24], [0, -3.56, 0], [-0.54, 0, -2.13]]}, {"site": "Se2", "mean": -2.76, "tensor": [[-2.95, 0, -0.63], [0, -3.41, 0], [-0.26, 0, -1.92]]}, {"site": "I", "mean": -1.92, "tensor": [[-1.79, 0, 0.34], [0, -1.98, 0], [0.49, 0, -1.99]]}], "infrared_active_frequencies_cm-1": [41, 47, 57, 71, 80, 98, 102, 115, 137, 147, 158, 160, 167, 195, 200], "permittivity_that_each_adds": [3.32, 1.63, 2.01, 1.9, 0.38, 3.04, 4.73, 1.18, 0.73, 0.07, 0.47, 0.29, 0.26, 0.1, 0.3], "other_optical_frequencies_cm-1": [35, 54, 69, 72, 80, 106, 112, 121, 144, 159, 176, 187], "highest_polar_longitudinal_frequency_cm-1": 216}, "structure": {"cell": {"a": 13.342, "b": 4.101, "c": 10.008, "beta": 91.6}, "sites": [["Bi", "4i", 0.2887, 0, 0.1916], ["Mn", "2a", 0, 0, 0], ["Mn", "2c", 0, 0, 0.5], ["Se", "4i", 0.0702, 0, 0.756], ["Se", "4i", 0.3642, 0, 0.9423], ["I", "4i", 0.363, 0, 0.5702]], "relaxed_in": "r²SCAN+rVV10", "starting_structure": "a calculated one from the Materials Project"}, "ground_state": {"method": "r²SCAN+rVV10", "program": "dft", "energy_above_hull_meV_per_atom": 4, "magnetic_order": "antiferromagnetic"}, "notes_on_the_results": {"notes": ["Those differ slightly, which adds to the error of any difference between the runs, and can by itself fail a check.", "Perturbation theory here doesn't take r²SCAN with spin, so the electronic permittivity is PBEsol+U's, on the same structure. HSE06 gave no electronic permittivity. The response to a field didn't converge with the k-points of our usual mesh, and no finer one was run. So PBEsol stood in for HSE06, with a U of 3.9 eV on Mn. In our tests PBEsol+U's value was 8 to 34% above HSE06's in seven magnets, and 81% in one with a narrow gap, so it doesn't compare well with another crystal's in HSE06.", "Of the 20.4 that the ions add to the mean permittivity, 4.73 comes from the vibration at 102 cm⁻¹ (kinetic energy 59% Mn and 38% Se), 3.32 from that at 41 cm⁻¹ (53% I, 30% Bi and 15% Mn) and 3.04 from that at 98 cm⁻¹ (61% Se and 28% Mn). The polar vibrations' mean frequency, weighted by what each adds and taken over inverse squares, is 66 cm⁻¹.", "The lowest optical vibration's kinetic energy is 90% Bi, and the highest one's 53% Mn and 44% Se.", "The structure's symmetry forbids piezoelectricity.", "For comparison, the crystal was relaxed again and calculated wholly in PBEsol, with a U of 3.9 eV on Mn, without dispersion forces. Its volume there is 0.7% smaller. Its gap on the k-mesh is then 1.44 eV. That gives a mean electronic permittivity of 11.05 and a static one of 31.4, with the lowest vibration at 35 cm⁻¹. That relaxation, and any run in PBEsol with phonons or Berry phases, count in this record's times, but not in its values.", "A separate calculation in HSE06, on the structure that is given, and free to go on to a finer k-mesh, gave a mean electronic permittivity of 9.14.", "The remaining notes are on the crystal's structure and ground state.", "The ground state's band edges weren't searched for again with spin–orbit coupling, so its gap with that may be too wide."]}, "run_times": {"this_property": ["r²SCAN+rVV10 finite-difference Γ-point phonons with their ground state (20 atoms, 36 k-points, spin-polarised): 12 min on 16 vCPUs (AMD EPYC).", "r²SCAN+rVV10 single point with Berry-phase polarisation, 31 runs (20 atoms, 60 k-points, spin-polarised): 25 to 82 s each on 16 vCPUs (AMD EPYC), summing to 33 min.", "HSE06 single point (20 atoms, 12 k-points, spin-polarised): 55 s on 16 vCPUs (AMD EPYC).", "HSE06 DFPT permittivity and Born charges with their ground state (20 atoms, 12 k-points, spin-polarised): 61 min on 32 vCPUs (AMD EPYC).", "PBEsol+U single point, 3 runs (20 atoms, spin-polarised): from 9 s (24 k-points) to 25 s (72 k-points) on 16 vCPUs (AMD EPYC), summing to 51 s.", "PBEsol+U single point with band energies, 6 runs (20 atoms, 72 k-points, spin-polarised): from 37 s (bands at 30 k-points) to 76 s (bands at 96 k-points) on 16 vCPUs (AMD EPYC), summing to 5.6 min.", "PBEsol+U DFPT permittivity and Born charges with their ground state (20 atoms, 12 k-points, spin-polarised): 5.8 min on 16 vCPUs (AMD EPYC).", "PBEsol+U DFPT permittivity and Born charges with their ground state (20 atoms, 48 k-points, further k-points of its own for the field's response, spin-polarised): 5.8 min on 16 vCPUs (AMD EPYC).", "PBEsol+U relaxation (20 atoms, 24 k-points, spin-polarised, 8 steps): 25 s on 16 vCPUs (AMD EPYC).", "PBEsol+U DFPT Γ-point phonons, permittivity and Born charges with their ground state (20 atoms, 36 k-points, 120-point k-mesh for the density and further k-points of its own for the field's response, spin-polarised): 6.5 min on 32 vCPUs (AMD EPYC).", "Together these used 53 vCPU-hours."]}}